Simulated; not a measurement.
{"formula": "BiNi2InO6", "space_group": "R3", "property": "orbital make-up of the electronic states", "method": {"name": "r²SCAN+U (U = 2.4 eV on Ni), with Löwdin's projections of the states", "program": "our DFT code", "known_error": "In our tests on eleven compounds of Cr to Ni, VASP's U, which acts on other orbitals than our DFT code's, gave the d states 1 to 9 points more of the valence edge, in one made the lowest empty state another band's, and moved the d states' centre up by up to 0.4 eV and the anion's p down by up to 0.6 in the five where those were compared, while another choice of orbitals often changes a share by 10 to 60% of itself."}, "notes": ["Our DFT code projects the states on free atoms' orbitals, made orthogonal by Löwdin's method, and our own script averages over energy, so counts and shares are approximate.", "A shell's centre is the mean energy of the middle 80% of its filled states, over all its element's atoms, and its marks are the means around their 10% and 90% points. Its count includes its share of the bonds, so a formally empty shell has one too.", "What a shell has below the lowest energy that is counted, as in the 2s bands of N, O and F, is left out, so its count can be short.", "Energies are from the valence-band top, and states are counted down to −12 eV, or −17 for Bi 6s and In 5s. A shell may have gaps between its marks, so its centre is a mean and needn't be a level. Weight in a distant band can pull a mark far out, and the centre too.", "The U lowers the filled states of the shell that it acts on and raises the empty ones, so these figures depend on its size.", "The shares of the highest filled and the lowest empty state are means over any states that are degenerate with them. Those within 0.3 eV can differ, since a flatter band nearby can outweigh that state.", "The rest of the states lies in shells that aren't named, such as most elements' outer s, or in no orbital, as between the atoms. Most metals' empty p shells aren't projected on, so their neighbours' counts and shares take in part of that weight.", "These states are calculated without spin–orbit coupling, which would split Bi 6p and In 5p.", "The remaining notes are on the crystal's structure and ground state.", "In our tests on oxides of divalent Mn or Ni, the gap in r²SCAN with a U was mostly too narrow, by up to 1.8 eV.", "r²SCAN+U can choose the wrong magnetic order, or give one to a crystal that really has none."], "values": {"filled_shells": {"Bi 6s": {"electrons_per_atom": 1.1, "centre_eV": -9.22, "lower_mark_eV": -9.8, "upper_mark_eV": -6.0}, "Bi 6p": {"electrons_per_atom": 1.1, "centre_eV": -4.49, "lower_mark_eV": -5.9, "upper_mark_eV": -2.1}, "Ni 3d": {"electrons_per_atom": 8.2, "centre_eV": -2.43, "lower_mark_eV": -5.0, "upper_mark_eV": -0.7}, "In 5s": {"electrons_per_atom": 0.5, "centre_eV": -5.13, "lower_mark_eV": -6.6, "upper_mark_eV": -2.3}, "In 5p": {"electrons_per_atom": 0.7, "centre_eV": -3.74, "lower_mark_eV": -5.5, "upper_mark_eV": -1.5}, "O 2p": {"electrons_per_atom": 5.0, "centre_eV": -2.75, "lower_mark_eV": -5.4, "upper_mark_eV": -0.7}}, "shares_within_0.3_eV_of_the_valence_band_top_percent": {"O 2p": 64, "Ni 3d": 32, "the rest": 2}, "shares_within_0.3_eV_of_the_conduction_band_bottom_percent": {"O 2p": 49, "Bi 6s": 17, "In 5s": 7, "Ni 3d": 2, "In 5p": 1, "Bi 6p": 1, "the rest": 23}, "shares_of_the_highest_filled_state_percent": {"O 2p": 66, "Ni 3d": 31, "the rest": 2}, "shares_of_the_lowest_empty_state_percent": {"O 2p": 44, "Bi 6s": 17, "In 5s": 8, "Ni 3d": 2, "Bi 6p": 1, "the rest": 28}}, "structure": {"cell": {"a": 5.318, "c": 14.183}, "sites": [["Bi", "3a", 0, 0, 0], ["Ni", "3a", 0, 0, 0.2054], ["Ni", "3a", 0, 0, 0.7039], ["In", "3a", 0, 0, 0.494], ["O", "9b", 0.0382, 0.3579, 0.2731], ["O", "9b", 0.0477, 0.688, 0.7716]], "relaxed_in": "r²SCAN+U (U = 2.4 eV on Ni)", "starting_structure": "a calculated one from the Alexandria database"}, "ground_state": {"method": "r²SCAN+U", "program": "our DFT code", "energy_above_hull_meV_per_atom": 0, "magnetic_order": "ferrimagnetic"}, "notes_on_the_results": {"notes": ["The remaining notes are on the crystal's structure and ground state.", "Its opposed Ni moments are equal, as in an antiferromagnet, and it counts as ferrimagnetic only because no symmetry relates their sites."]}, "run_times": {"this_property": ["Our DFT code, r²SCAN+U single point with density of states (10 atoms, 7×7×7 k-mesh, 13×13×13 k-mesh for the density of states, spin-polarised): 42 s on 16 vCPUs (AMD EPYC)."]}}